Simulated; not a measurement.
{"property": "formation energy and charge levels of a defect in a 2D semiconductor or insulator", "host": "monolayer HfS₂ (1T)", "formula": "HfS2", "defect": "Fe on a site of S", "symbol": "Fe_S", "series": ["Atoms on a site of S, in monolayer HfS₂, with what is put in changing", "Monolayers with Fe on the site of an anion, with the host changing"], "method": "Plane-wave PAW DFT in our DFT code, on a free-standing monolayer that repeats only in its plane, with no symmetry and no vibrations. r²SCAN+rVV10 made 116 rough relaxations in a cell of 36 sites at one k-point, from different sites, remade bonds, random moves and net spins, and from the lowest neutral shapes among 120 relaxations in a learned potential. The search had no starts from the learned potential PET-MAD. In 3,051 other cases its starts gave a neutral form over 0.1 eV (4% of a typical gap) below the other first starts' in 1.0%, and such a form of another defect in 2.4%. That test covered only neutral states. r²SCAN+rVV10 relaxed the lowest few at each charge in the main cell of 108 sites at Γ, and HSE06, which has no dispersion here, relaxed the lowest few of those, and each charge's shape at the next. r²SCAN+rVV10 also tried HSE06's lowest. rev-vdW-DF2 relaxed only r²SCAN+rVV10's lowest, or failing that HSE06's. Each of these three functionals has its own lattice, which is held. Forces were brought under 0.025 eV/Å. The charges from −2 to +2 were tried. The screened hybrid is a single point on HSE06's structure. It is r²SCAN with a share of exact exchange that follows the sheet's calculated screening, from 10% at short range to 100% at long range. Spin–orbit coupling is only in the values that name it, which are single points with any moment along the normal. Each listed charge's lowest state in the main cell was tested by our DFT code's search for lower electronic states. A charged cell is corrected to a lone defect by our own form of the dielectric-slab correction (after Komsa and others, Phys. Rev. X 4, 031044), with r²SCAN+rVV10's static polarisabilities and the far atoms' potentials.", "lab_check_and_known_error": "This kind missed its lab check for levels, sites and ionisation energies, and passed it for the type of doping. The levels were measured by tunnelling in Mo and W dichalcogenides on substrates, while these sheets are free, and are themselves uncertain by 0.1 to 0.35 eV. With spin–orbit shifts added, HSE06's one-electron levels missed 21 measured depths by 0.30 eV on average (14% of the gap, against a mark of 10%), mostly by being shallower, and ordered 87% of clearly different pairs rightly. Its charge transition levels missed 12 by 0.29 eV (15%), the screened hybrid's by 0.27 (14%), and both ordered only 55% rightly. HSE06 had the measured type of doping in 24 of 26 cases, and the site, shape or spin in 10 of 14, some of them measured on thicker crystals, and two hosts' ionisation energies missed by 3% on average. Before doubtful measurements were set aside those were 25 of 29, 10 of 15 and, for three hosts, 6%. No formation energy was checked against a measurement. In r²SCAN+rVV10, and mostly in Mo and W dichalcogenides, a cell about twice as large moved formation energies and levels by 0.02 eV on average (under 1% of the mean energy or gap), though a shallow carrier's can move by 0.2. In that functional VASP repeated 49 formation energies to 0.02 eV on average (0.7% of their mean size), and 99 levels to under 0.01 eV (0.3% of the gap). In 59 cases from across this kind, a search with three times the starts found an HSE06 state that was over 0.1 eV lower (4% of a typical gap) at 10 of 195 charges, by up to 0.85 eV, though at none in a Mo or W dichalcogenide.", "definitions": "A defect counts as named while its guests stay near their sites and no other atom leaves its own by most of a bond. Other defects of the same atoms, such as swaps, weren't searched in full. Charge transition levels are thermodynamic, between the lowest shapes and spins found at each charge, and include the weakly screened energy of charging a sheet in vacuum. Of the band gaps, only the screened hybrid's and G₀W₀'s have that energy too, so a level just beyond another method's edge (a negative depth) can be inside a free sheet's gap. The screened hybrid's depths can be a few tenths of an eV too large, as its gap is mostly wider than G₀W₀'s and lacks spin–orbit coupling. A substrate or a dielectric would narrow the gap, and make donors and acceptors shallower. A carrier spreads over the cell if its mean weight on the outer half of the atoms is over 60% of that on all. A charge that is only such a carrier isn't counted, and a method that doesn't hold a charge has no value for its levels. A defect that is positive at mid-gap acts as a donor, and one that is negative as an acceptor, while a neutral one may still be a deep trap. There two charges are given where a level lies within 0.1 eV, and a neutral defect's spread carrier counts as given up. The screening length is 2π times the in-plane polarisability. One-electron levels are Kohn–Sham eigenvalues above that method's valence band, aligned by the far atoms with no charge correction. They're among the ten bands on either side of the last filled one, less those that spread over the cell. Without spin or spin–orbit coupling each holds two electrons. HSE06's solid reservoirs have r²SCAN+rVV10's cells, which are scaled to its own minimum unless they hold layers, chains or molecules. In a limit that is rich in one of the host's elements, the monolayer sets the other's, and no further compound is considered. A method in which the monolayer is unstable against its elements has no such limits. Heights count from the bent sheet, and nearest atoms are in Å from the defect's middle, with z along the normal. Moments are Hirshfeld's. A small v is a vacancy.", "notes": ["The functionals differ over magnetic metals, and HSE06 suits them least, so formation energies from metallic Fe are less sure, though the levels don't rest on that. In HSE06, r²SCAN+rVV10 and rev-vdW-DF2 that metal has 2.9, 2.6 and 2.1 μB, and a cohesion of 3.3, 4.9 and 5.0 eV an atom.", "Fe_S(0) is counted, in r²SCAN+rVV10 and the runs that start from it, with another shape. There: One Fe lies 0.26 Å beyond the sheet's outer plane of atoms, with 2 S at 2.34 Å and 3 Hf at 2.66 (×2) and 3.11 Å. A site of S is empty, and around it Hf–Hf is 3.55 and 3.70 (×2) Å, against 3.63 Å in the perfect sheet. The sheet bends by 0.2 Å across the cell.", "Fe_S(0) has another spin within 0.05 eV in HSE06, so its spin is undecided.", "Fe_S(0) has opposed moments in HSE06, which favours them, so it may be a broken-symmetry stand-in for the true spin state. Its largest moment is 3.1 μB there, and 2.9 in r²SCAN+rVV10.", "At the charge +2 the atoms ended as another defect than HSE06's, or didn't settle, in rev-vdW-DF2, so those values are left out.", "At the charge +1 the atoms ended as another defect than HSE06's, or didn't settle, in rev-vdW-DF2, so those values are left out.", "At the charge -1, HSE06 didn't hold a further electron at the defect.", "At the charge -2, HSE06 didn't hold a further electron at the defect.", "The charge +3 wasn't tried, and may be stable too."], "host_values": {"lattice_constants_Å": {"HSE06": [3.649], "r²SCAN+rVV10": [3.633], "rev-vdW-DF2": [3.629]}, "bonds_in_HSE06_Å": {"Hf–S": [2.55]}, "band_gap_eV": {"HSE06": 2.18, "screened hybrid": 3.05, "r²SCAN+rVV10": 1.63, "rev-vdW-DF2": 1.22, "r²SCAN+rVV10 with spin–orbit coupling": 1.56, "G₀W₀ from r²SCAN, on HSE06's structure": 3.04}, "valence_band_from_the_vacuum_eV": {"HSE06": -7.06, "screened hybrid": -7.5, "r²SCAN+rVV10": -6.71, "rev-vdW-DF2": -6.52, "r²SCAN+rVV10 with spin–orbit coupling": -6.64}, "static_screening_length_in_r²SCAN+rVV10_Å": 101.8, "carriers_trapped_by_the_perfect_sheet": {"about": "In the same cells and methods, the sheet with no defect was searched for a pair of holes or of electrons that traps itself, from joined atoms and broken bonds, and in HSE06 for a single carrier, from a few distortions. A positive depth means that they are lower trapped than in the band, and a negative one that the state is metastable. No barrier to trapping was calculated, and none of this was checked against a measurement.", "states": [{"carriers": "two holes", "structure_in_HSE06": "Of the host's atoms, these have drawn together: S–S from 3.65 to 2.09 Å. Of the host's atoms, these have drawn apart: Hf–S from 2.55 to 3.66 Å (×2). The sheet bends by 0.2 Å across the cell.", "transition": "(+2/0)", "above_the_valence_band_eV": {"HSE06": -0.27, "screened hybrid": 0.06, "r²SCAN+rVV10": -0.7}}]}, "formation_energy_eV_per_formula_unit": {"HSE06": -5.32, "r²SCAN+rVV10": -5.21, "rev-vdW-DF2": -4.72}}, "formation_energy_when_neutral_eV": {"caution": "Some of these results are doubtful; see the notes after them.", "from bcc Fe and α-S": {"HSE06": 4.78, "r²SCAN+rVV10": 5.27, "rev-vdW-DF2": 4.86}, "on the two limits": "They are lower bounds, since a guest's own compounds with the host's elements may form first, which can raise them by several eV.", "Hf-rich, with Fe from bcc Fe": {"HSE06": 2.12, "r²SCAN+rVV10": 2.67, "rev-vdW-DF2": 2.5}, "S-rich, with Fe from bcc Fe": {"HSE06": 4.78, "r²SCAN+rVV10": 5.27, "rev-vdW-DF2": 4.86}, "notes_on_the_results": {"caution": ["The defect overlaps its images, so this value depends on the cell's size. In r²SCAN+rVV10 it moves by +0.13 eV from Γ to the zone's boundary. At the charge 0, r²SCAN+rVV10 has another shape or spin than HSE06, and rev-vdW-DF2 starts from that."]}}, "charge_with_the_Fermi_level_at_mid_gap": {"HSE06": "+2 or +1", "screened hybrid": "+1", "r²SCAN+rVV10": "+1"}, "charges_stable_within_the_gap": {"HSE06": [2, 1, 0], "screened hybrid": [2, 1, 0]}, "charge_transition_levels": [{"transition": "(+2/+1)", "from_the_vacuum_eV": {"HSE06": -6.02, "screened hybrid": -6.09, "r²SCAN+rVV10": -6.11, "r²SCAN+rVV10 with spin–orbit coupling": -6.11}, "above_the_valence_band_eV": {"HSE06": 1.04, "screened hybrid": 1.41, "r²SCAN+rVV10": 0.6, "r²SCAN+rVV10 with spin–orbit coupling": 0.54}, "below_the_conduction_band_eV": {"HSE06": 1.14, "screened hybrid": 1.65, "r²SCAN+rVV10": 1.02, "r²SCAN+rVV10 with spin–orbit coupling": 1.03}}, {"transition": "(+1/0)", "caution": "Some of these results are doubtful; see the notes after them.", "from_the_vacuum_eV": {"HSE06": -5.15, "screened hybrid": -5.16, "r²SCAN+rVV10": -5.41, "r²SCAN+rVV10 with spin–orbit coupling": -5.41}, "above_the_valence_band_eV": {"HSE06": 1.91, "screened hybrid": 2.34, "r²SCAN+rVV10": 1.3, "r²SCAN+rVV10 with spin–orbit coupling": 1.23}, "below_the_conduction_band_eV": {"HSE06": 0.27, "screened hybrid": 0.72, "r²SCAN+rVV10": 0.33, "r²SCAN+rVV10 with spin–orbit coupling": 0.33}, "notes_on_the_results": {"caution": ["At the charge 0, r²SCAN+rVV10 has another shape or spin than HSE06, and rev-vdW-DF2 starts from that."]}}], "agreement_of_the_methods": "HSE06, r²SCAN+rVV10 and rev-vdW-DF2 agree on the sign of the formation energy from the elements, and span 0.49 eV, or 9% of the largest. HSE06, screened hybrid and r²SCAN+rVV10 agree on its charge at mid-gap, though a level lies close to there. From the vacuum, the 3 functionals' (+2/+1) levels span 0.09 eV, or 4% of HSE06's gap. From the vacuum, the 3 functionals' (+1/0) levels span 0.26 eV, or 12% of HSE06's gap.", "states": [{"charge": 2, "method": "HSE06", "net_spin_μB": 4, "structure": "One Fe lies 0.45 Å beyond the sheet's outer plane of atoms, bridging two atoms, with 2 S at 2.42 Å and 3 Hf at 2.91 (×2) and 3.48 Å. A site of S is empty, and around it Hf–Hf is 3.86 and 3.93 (×2) Å, against 3.65 Å in the perfect sheet. The sheet bends by 0.3 Å across the cell.", "largest_moments_μB": ["Fe 3.70", "S 0.06", "S 0.06"], "Bader_charges_e": ["Fe +0.39"], "one_electron_levels_in_the_gap_eV": {"HSE06": ["0.53: up, filled, 39% on S, 34% on Fe, 27% on Hf", "0.38: down, filled, 41% on Fe, 37% on S, 22% on Hf"], "r²SCAN+rVV10 with spin–orbit coupling": ["0.28 (×2): filled", "1.36: empty"]}, "charge_correction_eV": 2.0, "nearest_atoms": ["Fe -0.61 -0.35 1.59", "S -2.90 0.31 1.16", "S -1.18 -2.67 1.16", "Hf -1.30 1.48 -0.56", "Hf 0.63 -1.87 -0.55", "Hf 2.62 1.51 -0.39", "Hf -3.10 -1.79 -0.37", "S -1.18 3.34 1.15", "S -1.25 -0.72 -1.82", "S 2.30 -2.69 1.16", "S 4.14 0.37 1.24", "S 2.39 3.39 1.24", "S 2.46 -0.65 -1.69", "S 0.67 2.46 -1.69"]}, {"charge": 1, "method": "HSE06", "net_spin_μB": 3, "structure": "One Fe lies 0.24 Å outwards and 1.12 Å sideways from a site of S, with 2 S at 2.54 Å and 4 Hf at 2.77 (×2), 3.55 and 3.59 Å. The sheet bends by 0.3 Å across the cell.", "largest_moments_μB": ["Fe 3.15", "Hf -0.07", "Hf -0.07"], "Bader_charges_e": ["Fe +0.04"], "one_electron_levels_in_the_gap_eV": {"HSE06": ["0.68: up, filled, 35% on S, 32% on Fe, 32% on Hf", "0.34: down, filled, 69% on Fe, 19% on S, 12% on Hf", "0.43: down, filled, 44% on Fe, 34% on S, 22% on Hf", "0.86: down, filled, 56% on Fe, 23% on S, 22% on Hf"], "r²SCAN+rVV10 with spin–orbit coupling": ["0.29: filled", "0.33: filled", "0.47: filled", "0.84: filled"]}, "charge_correction_eV": 0.52, "nearest_atoms": ["Fe 0.00 0.00 1.37", "S -0.75 -2.41 1.12", "S -2.47 0.55 1.12", "Hf 2.79 1.61 -0.21", "Hf 1.01 -1.61 -0.64", "Hf -0.89 1.68 -0.64", "S -0.90 -0.52 -1.90", "S -0.83 3.55 1.11", "S 2.66 -2.49 1.11", "S 4.49 0.52 1.30", "S 2.69 3.63 1.30", "Hf -2.70 -1.56 -0.34", "S 2.89 -0.43 -1.74", "S 1.07 2.72 -1.74"]}, {"charge": 0, "method": "HSE06", "net_spin_μB": 2, "structure": "One Fe lies 0.27 Å outwards and 1.18 Å sideways from a site of S, with 2 S at 2.51 Å and 4 Hf at 2.74 (×2), 3.49 and 3.66 Å. The sheet bends by 0.3 Å across the cell.", "largest_moments_μB": ["Fe 3.12", "Hf -0.13", "Hf -0.13", "Hf -0.08", "Hf -0.06", "Hf -0.06", "Hf -0.06"], "Bader_charges_e": ["Fe +0.02"], "one_electron_levels_in_the_gap_eV": {"HSE06": ["0.67: up, filled, 34% on S, 33% on Fe, 33% on Hf", "0.30: down, filled, 68% on Fe, 19% on S, 12% on Hf", "0.38: down, filled, 40% on Fe, 36% on S, 24% on Hf", "0.86: down, filled, 57% on Fe, 22% on Hf, 22% on S", "1.97: down, filled, 55% on Hf, 41% on S"], "r²SCAN+rVV10 with spin–orbit coupling": ["0.31: filled", "0.48: filled", "0.63: filled", "1.02: filled", "1.08: filled"]}, "nearest_atoms": ["Fe -0.51 -0.30 1.43", "S -1.21 -2.69 1.17", "S -2.94 0.30 1.17", "Hf 2.34 1.35 -0.18", "Hf 0.53 -1.85 -0.57", "Hf -1.34 1.39 -0.57", "S -1.38 -0.80 -1.89", "Hf -3.13 -1.81 -0.30", "S -1.29 3.30 1.15", "S 2.21 -2.77 1.15", "S 4.04 0.26 1.33", "S 2.24 3.37 1.33", "S 2.42 -0.70 -1.70", "S 0.61 2.45 -1.70"], "next_states_found": [{"higher_by_eV": {"HSE06": 0.03}, "net_spin_μB": 4, "structure": "One Fe lies 0.24 Å outwards and 1.12 Å sideways from a site of S, with 2 S at 2.54 Å and 4 Hf at 2.76 (×2), 3.54 and 3.60 Å. The sheet bends by 0.3 Å across the cell."}, {"higher_by_eV": {"HSE06": 0.12}, "net_spin_μB": 4, "structure": "One Fe lies 0.32 Å outwards and 0.81 Å sideways from a site of S, with 3 Hf at 2.65 and 3.17 (×2) Å and 2 S at 2.74 Å. The sheet bends by 0.3 Å across the cell."}]}], "lowest_neutral_shapes_of_the_search": [{"method": "r²SCAN+rVV10, roughly, in the small cell", "above_the_lowest_eV": 0.0, "net_spin_μB": 2, "structure": "One Fe lies 0.29 Å beyond the sheet's outer plane of atoms, with 2 S at 2.33 Å and 3 Hf at 2.67 (×2) and 3.00 Å. A site of S is empty, and around it Hf–Hf is 3.56 and 3.72 (×2) Å, against 3.63 Å in the perfect sheet."}, {"method": "r²SCAN+rVV10, roughly, in the small cell", "above_the_lowest_eV": 0.16, "net_spin_μB": 2, "structure": "One Fe lies 1.31 Å from the sheet's middle plane, with 3 S at 2.34, 2.36 and 2.73 Å and 3 Hf at 2.64 (×2) and 2.92 Å. A site of S is empty, and around it Hf–Hf is 3.71 (×2) and 4.02 Å, against 3.63 Å in the perfect sheet."}, {"method": "r²SCAN+rVV10, roughly, in the small cell", "above_the_lowest_eV": 0.28, "net_spin_μB": 2, "structure": "One Fe lies 0.20 Å outwards and 0.91 Å sideways from a site of S, with 3 Hf at 2.51 and 3.00 (×2) Å and 2 S at 2.62 and 2.64 Å. The sheet bends by 0.2 Å across the cell."}, {"method": "r²SCAN+rVV10, roughly, in the small cell", "above_the_lowest_eV": 0.4, "net_spin_μB": 2, "structure": "One Fe lies 0.31 Å outwards from a site of S, with 3 Hf at 2.80 (×2) and 2.82 Å."}], "run_times": ["r²SCAN+rVV10 single point in our DFT code (36 atoms): 14 s on 4 vCPUs (AMD EPYC).", "r²SCAN+rVV10 rough relaxations of the search, up to eight in turn, in our DFT code, 22 runs (36 atoms): 85 to 1,267 s each on 4 vCPUs (AMD EPYC 9755).", "relaxations with a learned potential, and not DFT (36 atoms): 4 s on one shared H100.", "r²SCAN+rVV10 single point in our DFT code, 5 runs (108 atoms): 45 to 325 s each on 16 vCPUs (AMD EPYC, AMD EPYC 9755).", "r²SCAN+rVV10 relaxation in our DFT code, 19 runs (108 atoms): 397 to 1,390 s each on 16 vCPUs (AMD EPYC 9755, Intel Xeon 6975P-C).", "HSE06 single point in our DFT code (108 atoms): 17 s on one H200.", "HSE06 relaxation in our DFT code, 15 runs (108 atoms): 23 to 77 s each on one H100.", "HSE06 search for a lower electronic state in our DFT code, 3 runs (108 atoms): 48 to 61 s each on one H100.", "r²SCAN+rVV10 search for a lower electronic state in our DFT code, 5 runs (108 atoms): 766 to 1,066 s each on 16 vCPUs (AMD EPYC 9755).", "screened hybrid single point in our DFT code (108 atoms): 819 s on 16 vCPUs (AMD EPYC).", "screened hybrid single point with a search for a lower electronic state in our DFT code, 3 runs (108 atoms): 166 to 214 s each on one H100.", "rev-vdW-DF2 single point in our DFT code (108 atoms): 30 s on 16 vCPUs (AMD EPYC).", "rev-vdW-DF2 relaxation with a search for a lower electronic state in our DFT code, 3 runs (108 atoms): 491 to 660 s each on 16 vCPUs (AMD EPYC 9755, Intel Xeon 6975P-C).", "r²SCAN+rVV10 spin–orbit single point in our DFT code (108 atoms): 107 s on 32 vCPUs (AMD EPYC).", "r²SCAN+rVV10 spin–orbit single point with a search for a lower electronic state in our DFT code, 3 runs (108 atoms): 51 to 78 s each on one H100."]}